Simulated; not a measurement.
{"formula": "LaYScMg", "space_group": "F-43m", "property": "Bader charges", "method": {"name": "r²SCAN, with Bader's analysis of the density", "program": "our DFT code", "known_error": "In our tests on over 100 crystals, our DFT code's and VASP's mean charges of an element differed by 0.01 e in the median, and by about 0.3 e at most, in perchlorates, where our DFT code's match a calculation with all the electrons."}, "notes": ["A Bader charge is not an oxidation state: in a salt it's usually smaller, and in an alloy it also counts how the atoms share the space.", "Our own script averages the atoms' charges, and gives any maximum of the density on a bond between two like atoms of a non-metal or metalloid to those atoms.", "Electrons between the atoms, as in an electride, count as an atom's unless the density has a maximum there."], "caution": "The crystal's structure or ground state is in some doubt; see the notes after the results.", "values": {"mean_charges_e": {"La": 0.41, "Y": 0.85, "Sc": -1.28, "Mg": 0.02}, "mean_basin_volumes_Å3": {"La": 32.4, "Y": 24.8, "Sc": 39.7, "Mg": 21.8}}, "structure": {"cell": {"a": 7.8}, "sites": [["La", "4a", 0, 0, 0], ["Y", "4b", 0.5, 0.5, 0.5], ["Sc", "4c", 0.25, 0.25, 0.25], ["Mg", "4d", 0.75, 0.75, 0.75]], "relaxed_in": "r²SCAN", "starting_structure": "a calculated one from the Alexandria database"}, "ground_state": {"method": "r²SCAN", "program": "our DFT code", "energy_above_hull_meV_per_atom": 86, "magnetic_order": "ferromagnetic", "kind_of_order_is_decided_in_this_method": false}, "notes_on_the_results": {"notes": ["The remaining notes are on the crystal's structure and ground state.", "The magnetic order is undecided, since the lowest states are too close to rank with confidence. DFT often gives a metal weak moments that the real one lacks, so this one's may not be real."]}, "run_times": {"this_property": ["Our DFT code, r²SCAN single point with Bader charges (4 atoms, 12×12×12 k-mesh, spin-polarised): 44 s on 4 vCPUs (AMD EPYC)."]}}